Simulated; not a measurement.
{"material": "amorphous SiO₂/largely crystalline HfO₂ with an oxide layer of 50% Ca and 50% Pb", "family": "dipole layers between amorphous silica and largely crystalline hafnia", "design": {"dopant": "Ca", "codopant": "Pb", "share": 50}, "added_cations_1e14_per_cm2": {"Ca": 3.63, "Pb": 3.63}, "method": "Learned potentials made this structure. NEP89 quenched the two films, and PET-MAD relaxed them, and then, with every mass set to 25 u, melted the middle of the stack at 5000 K, held it at 3200 K for 4.5 ps, cooled it to 1400 K in 9 ps and then to 100 K, and relaxed it. r²SCAN at 500 eV (PAW, Γ point, dipole correction) then relaxed it for up to 12 steps, towards 0.12 eV/Å. Atoms tagged 0 stayed where the potentials put them, and those tagged 2 moved as one body. The undoped stacks' and crystalline oxides' values were calculated beforehand in the DFT code, with the same PAW files. A threshold shift is the vacuum step of a blank, which is the same stack with a layer of HfO₂, less this stack's.", "check_against_measurements": "This method missed its check: for six elements, differences between mean shifts were 0.32 V off, where 0.25 was allowed and predicting no change gives 0.44. That supports a large change's direction, and not its size. The other quantities are unchecked. No measured shift was compared for Ca. No measured shift was compared for Pb.", "limits": "There is no silicon channel, gate metal or fixed charge, and the layer was put at the interface by hand. The potentials have no explicit long-range electrostatics. PET-MAD's energies favour large dipoles more than r²SCAN's do, so it probably exaggerates differences between layers. The slab's free faces can set its gap. The melt's height is fixed by an assumed volume for each oxide, which the added thickness mostly repeats.", "note": "This is one small glass. Its step scatters from glass to glass by 0.6 to 1.2 V, depending on the layer, so only the mean of many is a prediction. A state's shares are as the DFT code divides it among the atoms, and another division would give other shares.", "zero_of_the_shifts": "The blank only adds HfO₂ to HfO₂, which should shift nothing, yet its vacuum step lies 0.26 ± 0.05 V from that of the stack with no layer, for an unknown cause. So the zero of these shifts is unsure by about that much, and those from the blank were mostly more negative than the measured ones.", "threshold_shift_of_all_cells_V": {"mean": -0.841, "standard_error": 0.073, "cells": 128, "mean_from_the_stack_with_no_layer": -0.576}, "r2SCAN": {"vacuum_step_hafnia_less_silica_eV": 0.364, "slab_gap_eV": 3.366, "highest_filled_state_shares": {"Si": 0.0, "O": 0.94, "Hf": 0.06, "Ca": 0.0, "Pb": 0.0}, "lowest_empty_state_shares": {"Si": 0.05, "O": 0.45, "Hf": 0.04, "Ca": 0.02, "Pb": 0.45}, "threshold_shift_V": -1.525, "largest_force_left_eV_per_angstrom": 0.086, "dopants": {"Ca": {"effective_coordination_number": 5.29, "oxygen_bond_angstrom": 2.368, "share_of_its_oxygens_on_Si": 0.43, "share_of_its_oxygens_on_Hf": 0.67}, "Pb": {"effective_coordination_number": 3.9, "oxygen_bond_angstrom": 2.431, "share_of_its_oxygens_on_Si": 0.62, "share_of_its_oxygens_on_Hf": 0.62}}, "Si_O_Si_bridges": 42, "oxygens_on_one_Si": 12, "O_O_bonds": 0}, "structure_from_the_learned_potentials": {"cell_angstrom": [10.5, 10.5, 30.0], "elements": "Si Si O O Si O Si O Si Si O O O O O O Si O O Si O O Si O O O O O Si O O O O Si O O Si Si O O Si O Si Si O O Si Si O O O O O O Si O O O O O O O Si O O Si O Si Si O O Si O O O O O O Hf O Hf O O O Hf O O O O O O O Hf O O Hf O O O Hf O Hf Hf Hf Hf O Hf O Hf Hf O Hf O O O O O Hf O O Hf Hf O O Hf Hf O O O O O O O O O Hf Hf O O O Hf O Hf Hf O Ca O Pb Ca O O Ca Pb Pb Pb O O O O Ca", "tags": "0101000011100001110111100100111111100110000111000101011000111001111011102221111221112111112212221111212212212112212121122121211112111222112111121111111111111111", "positions_angstrom": [[4.026, 0.804, 6.411], [10.489, 4.277, 11.678], [7.85, 9.579, 5.565], [8.047, 6.598, 10.059], [6.425, 9.243, 6.323], [7.815, 1.216, 8.779], [9.622, 6.257, 6.24], [5.628, 2.714, 9.059], [3.479, 8.2, 12.605], [1.301, 1.594, 11.505], [4.257, 4.117, 12.972], [0.784, 2.546, 5.72], [5.471, 4.987, 5.772], [0.204, 5.222, 5.54], [9.85, 6.064, 7.859], [3.172, 6.92, 13.562], [7.21, 2.538, 9.486], [1.778, 9.465, 9.36], [6.724, 6.075, 7.832], [7.156, 5.515, 9.271], [10.343, 4.628, 10.067], [2.539, 2.168, 12.377], [6.525, 8.92, 12.624], [9.876, 7.841, 5.894], [8.093, 5.905, 5.731], [2.921, 9.577, 13.166], [2.8, 4.302, 5.66], [1.184, 4.244, 7.733], [5.989, 6.79, 17.531], [7.394, 2.268, 11.061], [1.485, 6.567, 9.243], [1.924, 1.541, 9.98], [7.077, 1.608, 13.542], [4.746, 4.012, 9.321], [5.66, 5.219, 9.977], [3.598, 0.368, 7.945], [8.024, 10.09, 8.689], [3.921, 2.931, 11.989], [4.97, 7.39, 16.417], [4.524, 2.376, 6.255], [1.084, 0.961, 6.024], [5.212, 10.276, 5.939], [9.383, 9.387, 6.135], [8.691, 7.937, 10.761], [9.378, 4.638, 12.773], [0.825, 0.183, 12.114], [1.238, 4.073, 6.121], [2.177, 0.593, 8.734], [4.113, 4.438, 7.912], [6.802, 2.485, 15.95], [6.049, 7.687, 5.924], [2.59, 7.839, 11.219], [2.629, 0.649, 5.543], [8.286, 9.33, 10.054], [6.527, 1.343, 12.081], [6.734, 9.429, 7.925], [9.28, 9.691, 7.74], [1.032, 0.646, 7.611], [7.827, 4.016, 9.136], [0.092, 2.631, 11.611], [4.986, 1.762, 11.822], [10.432, 10.447, 5.442], [4.257, 4.004, 6.355], [6.524, 10.27, 11.725], [1.355, 5.037, 12.142], [1.379, 8.037, 10.061], [10.341, 7.922, 10.718], [0.467, 5.274, 8.753], [1.305, 9.822, 13.435], [7.856, 8.033, 12.178], [0.409, 8.52, 13.633], [6.55, 6.152, 6.238], [5.441, 9.844, 23.746], [7.907, 8.425, 22.403], [2.891, 9.968, 23.859], [6.612, 9.26, 14.188], [7.388, 7.651, 17.617], [9.214, 3.12, 20.57], [1.96, 5.857, 18.457], [10.414, 9.995, 23.902], [9.743, 1.421, 23.549], [4.524, 0.531, 15.262], [0.194, 8.288, 21.908], [6.214, 10.347, 17.227], [9.51, 4.758, 23.416], [5.395, 6.827, 19.063], [7.996, 6.714, 20.632], [9.903, 7.233, 18.98], [7.474, 4.662, 19.248], [0.103, 5.028, 21.718], [3.002, 6.625, 23.787], [7.931, 4.573, 22.232], [0.516, 3.562, 16.945], [0.506, 3.084, 23.696], [8.376, 6.451, 23.877], [6.662, 10.029, 22.176], [0.119, 2.387, 15.369], [10.227, 9.012, 16.909], [5.359, 5.067, 21.597], [9.275, 5.051, 20.076], [5.471, 1.369, 21.94], [0.758, 8.78, 18.683], [4.146, 8.307, 23.298], [1.836, 3.08, 22.17], [2.388, 1.253, 18.835], [2.659, 8.334, 21.883], [1.547, 10.031, 22.253], [4.131, 0.219, 18.968], [4.198, 1.121, 23.55], [6.531, 0.582, 15.349], [1.773, 6.852, 20.149], [9.568, 8.1, 23.454], [0.316, 6.51, 23.758], [5.318, 8.342, 21.638], [2.736, 4.872, 21.942], [0.038, 1.032, 21.811], [5.724, 1.811, 24.558], [5.364, 4.746, 19.546], [2.41, 7.776, 17.874], [8.593, 3.03, 24.258], [6.872, 6.399, 22.36], [7.403, 3.444, 17.574], [7.982, 0.941, 22.828], [8.665, 0.125, 15.539], [4.265, 5.008, 23.452], [8.231, 8.266, 19.387], [7.967, 1.746, 18.649], [1.416, 2.448, 20.166], [3.517, 4.824, 18.902], [3.422, 3.085, 23.621], [6.054, 5.167, 17.207], [0.281, 4.671, 18.722], [5.567, 2.84, 18.829], [5.494, 6.837, 23.734], [2.676, 1.216, 22.029], [1.629, 6.535, 22.189], [6.1, 0.825, 18.906], [6.892, 9.887, 20.102], [5.954, 4.364, 24.238], [2.4, 2.543, 17.281], [0.031, 0.457, 16.292], [0.05, 1.716, 17.979], [9.808, 1.466, 19.831], [6.783, 2.878, 23.318], [1.697, 5.17, 16.42], [3.813, 8.384, 19.922], [1.386, 0.205, 14.786], [3.017, 2.075, 15.061], [3.38, 5.668, 11.564], [1.752, 10.36, 17.488], [9.513, 9.857, 19.473], [8.654, 3.089, 14.402], [4.043, 5.491, 15.412], [0.688, 6.254, 13.992], [8.652, 8.305, 15.455], [9.027, 4.082, 16.63], [1.666, 10.044, 20.069], [3.654, 3.665, 10.475], [5.078, 8.165, 12.255], [3.848, 9.424, 16.707]]}, "structure_after_r2SCAN": {"cell_angstrom": [10.5, 10.5, 30.0], "elements": "Si Si O O Si O Si O Si Si O O O O O O Si O O Si O O Si O O O O O Si O O O O Si O O Si Si O O Si O Si Si O O Si Si O O O O O O Si O O O O O O O Si O O Si O Si Si O O Si O O O O O O Hf O Hf O O O Hf O O O O O O O Hf O O Hf O O O Hf O Hf Hf Hf Hf O Hf O Hf Hf O Hf O O O O O Hf O O Hf Hf O O Hf Hf O O O O O O O O O Hf Hf O O O Hf O Hf Hf O Ca O Pb Ca O O Ca Pb Pb Pb O O O O Ca", "tags": "0101000011100001110111100100111111100110000111000101011000111001111011102221111221112111112212221111212212212112212121122121211112111222112111121111111111111111", "positions_angstrom": [[4.026, 0.804, 6.411], [10.523, 4.341, 11.677], [7.85, 9.579, 5.565], [8.044, 6.613, 10.084], [6.425, 9.243, 6.323], [7.815, 1.216, 8.779], [9.622, 6.257, 6.24], [5.628, 2.714, 9.059], [3.498, 8.319, 12.626], [1.345, 1.649, 11.503], [4.275, 4.186, 12.953], [0.784, 2.546, 5.72], [5.471, 4.987, 5.772], [0.204, 5.222, 5.54], [9.85, 6.064, 7.859], [3.201, 7.02, 13.55], [7.225, 2.564, 9.456], [1.766, 9.48, 9.352], [6.724, 6.075, 7.832], [7.176, 5.526, 9.271], [10.343, 4.628, 10.055], [2.602, 2.199, 12.358], [6.559, 9.084, 12.668], [9.876, 7.841, 5.894], [8.093, 5.905, 5.731], [2.946, 9.676, 13.241], [2.8, 4.302, 5.66], [1.184, 4.244, 7.733], [6.011, 7.249, 17.48], [7.46, 2.372, 11.028], [1.471, 6.59, 9.258], [1.934, 1.566, 9.962], [7.106, 1.838, 13.532], [4.758, 4.023, 9.322], [5.69, 5.217, 9.976], [3.598, 0.368, 7.945], [8.024, 10.09, 8.689], [3.96, 2.996, 11.971], [4.934, 7.792, 16.391], [4.524, 2.376, 6.255], [1.084, 0.961, 6.024], [5.212, 10.276, 5.939], [9.383, 9.387, 6.135], [8.682, 7.958, 10.801], [9.385, 4.741, 12.716], [0.873, 0.239, 12.109], [1.238, 4.073, 6.121], [2.177, 0.593, 8.734], [4.113, 4.438, 7.912], [6.788, 2.82, 15.938], [6.049, 7.687, 5.924], [2.599, 7.928, 11.238], [2.629, 0.649, 5.543], [8.291, 9.326, 10.044], [6.596, 1.485, 12.079], [6.734, 9.429, 7.925], [9.28, 9.691, 7.74], [1.032, 0.646, 7.611], [7.839, 4.032, 9.058], [0.153, 2.698, 11.64], [5.051, 1.86, 11.776], [10.432, 10.447, 5.442], [4.257, 4.004, 6.355], [6.642, 10.409, 11.735], [1.389, 5.104, 12.114], [1.374, 8.061, 10.087], [10.336, 7.94, 10.761], [0.467, 5.274, 8.753], [1.339, 9.975, 13.492], [7.839, 8.113, 12.207], [0.453, 8.675, 13.74], [6.55, 6.152, 6.238], [5.428, 10.355, 23.723], [7.893, 8.936, 22.38], [2.878, 10.479, 23.836], [6.649, 9.513, 14.209], [7.406, 8.111, 17.547], [9.213, 3.62, 20.529], [1.965, 6.323, 18.425], [10.401, 10.507, 23.879], [9.729, 1.932, 23.526], [4.539, 0.884, 15.238], [0.179, 8.791, 21.881], [6.234, 10.73, 17.249], [9.496, 5.27, 23.393], [5.457, 7.299, 19.023], [7.945, 7.208, 20.6], [9.842, 7.688, 18.998], [7.5, 5.127, 19.17], [0.088, 5.541, 21.687], [2.989, 7.136, 23.764], [7.917, 5.084, 22.209], [0.538, 3.966, 16.948], [0.493, 3.595, 23.672], [8.362, 6.962, 23.854], [6.649, 10.54, 22.153], [0.221, 2.756, 15.359], [10.244, 9.409, 16.948], [5.357, 5.55, 21.561], [9.261, 5.57, 20.043], [5.457, 1.88, 21.917], [0.744, 9.2, 18.75], [4.132, 8.819, 23.274], [1.822, 3.591, 22.147], [2.394, 1.698, 18.838], [2.645, 8.846, 21.86], [1.534, 10.542, 22.23], [4.132, 0.663, 18.947], [4.184, 1.632, 23.527], [6.541, 0.899, 15.364], [1.73, 7.379, 20.091], [9.554, 8.611, 23.431], [0.302, 7.022, 23.735], [5.306, 8.839, 21.616], [2.723, 5.384, 21.919], [0.037, 1.558, 21.793], [5.71, 2.323, 24.535], [5.41, 5.215, 19.526], [2.384, 8.224, 17.832], [8.58, 3.542, 24.235], [6.858, 6.911, 22.336], [7.414, 3.866, 17.516], [7.968, 1.452, 22.805], [8.693, 0.498, 15.552], [4.252, 5.52, 23.428], [8.183, 8.76, 19.361], [7.968, 2.208, 18.623], [1.422, 2.942, 20.126], [3.569, 5.352, 18.84], [3.408, 3.596, 23.597], [6.109, 5.627, 17.137], [0.268, 5.156, 18.67], [5.569, 3.314, 18.796], [5.481, 7.348, 23.71], [2.662, 1.728, 22.005], [1.616, 7.046, 22.166], [6.094, 1.291, 18.87], [6.873, 10.384, 20.084], [5.94, 4.875, 24.214], [2.434, 2.976, 17.266], [0.062, 0.844, 16.293], [0.066, 2.156, 17.962], [9.808, 1.957, 19.818], [6.77, 3.389, 23.295], [1.718, 5.595, 16.396], [3.832, 8.866, 19.901], [1.377, 0.459, 14.768], [3.024, 2.452, 15.036], [3.41, 5.744, 11.589], [1.748, 10.792, 17.501], [9.5, 10.323, 19.471], [8.691, 3.326, 14.402], [4.099, 5.788, 15.531], [0.735, 6.396, 13.992], [8.751, 8.634, 15.489], [9.048, 4.429, 16.548], [1.655, 10.538, 20.067], [3.649, 3.72, 10.462], [5.103, 8.347, 12.292], [3.77, 9.808, 16.672]]}, "run_times": ["melt and quench of 2 cells with the learned potential PET-MAD, 64 runs (160 atoms): 2,418 to 5,605 s each on 4 vCPUs (AMD EPYC, Intel Xeon).", "r²SCAN relaxation, 128 runs (160 atoms): 101 to 1,026 s each on 16 vCPUs (AMD EPYC, Intel Xeon).", "HSE06 single point, 4 runs (160 atoms): 413 to 654 s each on 16 vCPUs (AMD EPYC)."]}